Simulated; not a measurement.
{"formula": "Nb2V3As2", "space_group": "C2/m", "property": "orbital make-up of the electronic states", "method": {"name": "r²SCAN, with Löwdin's projections of the states", "program": "our DFT code", "known_error": "In our tests on 61 crystals, our DFT code and VASP agreed within 0.05 eV on a centre and 1 point on a share nine times in ten, but another choice of orbitals often changes a share by 10 to 60% of itself, and typically moves a centre by 0.1 eV, or by 0.3 for an early metal's d and 0.7 for a metal's p."}, "notes": ["Our DFT code projects the states on free atoms' orbitals, made orthogonal by Löwdin's method, and our own script averages over energy, so counts and shares are approximate.", "A shell's centre is the mean energy of the middle 80% of its filled states, over all its element's atoms, and its marks are the means around their 10% and 90% points. Its count includes its share of the bonds, so a formally empty shell has one too.", "Energies are from the Fermi level, and states are counted down to −17 eV. A shell may have gaps between its marks, so its centre is a mean and needn't be a level. Weight in a distant band can pull a mark far out, and the centre too.", "Densities of states are of both spins, and are converged to about 5%, except beside narrow peaks and in dips. Those at the Fermi level are averaged over about 0.1 eV, so beside a steep edge they take in its tail.", "The rest of the states lies in shells that aren't named, such as most elements' outer s, or in no orbital, as between the atoms. Most metals' empty p shells aren't projected on, so their neighbours' counts and shares take in part of that weight."], "caution": "The crystal's structure or ground state is in some doubt; see the notes after the results.", "structure": {"cell": {"a": 9.66, "b": 3.409, "c": 6.908, "beta": 110.43}, "sites": [["Nb", "4i", 0.396, 0, 0.244], ["V", "2a", 0, 0, 0], ["V", "4i", 0.131, 0, 0.4408], ["As", "4i", 0.326, 0, 0.7959]], "relaxed_in": "r²SCAN", "starting_structure": "a calculated one from the Alexandria database"}, "values": {"filled_shells": {"Nb 4d": {"electrons_per_atom": 4.4, "centre_eV": -2.43, "lower_mark_eV": -5.8, "upper_mark_eV": -0.8}, "V 3d": {"electrons_per_atom": 4.0, "centre_eV": -1.9, "lower_mark_eV": -4.9, "upper_mark_eV": -0.4}, "As 4s": {"electrons_per_atom": 1.5, "centre_eV": -12.67, "lower_mark_eV": -13.4, "upper_mark_eV": -10.0}, "As 4p": {"electrons_per_atom": 3.7, "centre_eV": -4.91, "lower_mark_eV": -6.5, "upper_mark_eV": -2.6}}, "states_at_the_fermi_level_per_eV_per_atom": 0.59, "mean_states_per_eV_per_atom_in_ranges_from_the_fermi_level": {"−1.5 to 0 eV": 0.78, "−0.3 to 0 eV": 0.61, "0 to 0.3 eV": 0.6, "0 to 1.5 eV": 0.93}, "shares_at_the_fermi_level_percent": {"V 3d": 69, "Nb 4d": 22, "As 4p": 3, "the rest": 5}, "states_at_the_fermi_level_per_eV_per_atom_of_its_element": {"Nb 4d": 0.46, "V 3d": 0.95, "As 4s": 0.008, "As 4p": 0.065}}, "ground_state": {"method": "r²SCAN", "program": "our DFT code", "energy_above_hull_meV_per_atom": 85, "magnetic_order": "ferromagnetic", "kind_of_order_is_decided_in_this_method": false}, "notes_on_the_results": {"notes": ["Within 1.5 eV of the Fermi level the density of states, per eV and atom and averaged over about 0.1 eV, is highest (1.66) at the upper end of that range. Within 1.5 eV of the Fermi level it is lowest (0.56) at −0.60 eV.", "The remaining notes are on the crystal's structure and ground state.", "The magnetic order is undecided, since the lowest states are too close to rank with confidence. DFT often gives a metal weak moments that the real one lacks, so this one's may not be real."]}, "run_times": {"this_property": ["Our DFT code, r²SCAN single point with density of states (7 atoms, 726 k-points, 4,410-point k-mesh for the density of states, spin-polarised): 2.6 min on 16 vCPUs (AMD EPYC)."]}}